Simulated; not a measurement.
{"formula": "LiBiMgF6", "space_group": "P-31c", "property": "effective masses", "method": {"name": "r²SCAN without spin–orbit coupling or phonons, as the bare bands' conductivity masses, averaged over each edge's carriers at 300 K", "program": "The DFT code and BoltzTraP2 26.3.1", "known_error": "Without spin–orbit coupling, masses in compounds of Tl, Pb, Bi, Po or At can be far off, and in our tests on two lead chalcogenides were about four times the measured ones or more."}, "notes": ["A carrier's mass is the harmonic mean over directions.", "The distance to the next band is the least at one k-point, among the states within 0.1 eV of the edge.", "Spin–orbit coupling on its heavy atoms can change the masses markedly.", "Coordinates of k are in the reciprocal axes of the conventional cell.", "The remaining notes are on the crystal's structure and ground state.", "Without spin–orbit coupling, the gap in r²SCAN of a compound of Pb, Bi or Po can be far wider than the real one, as it is in PbTe and Bi₂Te₃.", "With spin–orbit coupling a gap in r²SCAN is usually too narrow, so it needn't be nearer the real one than the gap without."], "caution": "Some of these results are doubtful; see the notes after them.", "structure": {"cell": {"a": 5.147, "c": 9.881}, "sites": [["Li", "2c", "1/3", "2/3", 0.25], ["Bi", "2b", 0, 0, 0], ["Mg", "2d", "2/3", "1/3", 0.25], ["F", "12i", 0.0052, 0.3584, 0.6383]], "relaxed_in": "r²SCAN", "starting_structure": "a calculated one from the Alexandria database"}, "values": {"electron_mass_mₑ": 1.2, "electron_masses_by_direction_mₑ": {"in the ab plane": 1.3, "along c": 1.2}, "electron_density_of_states_mass_mₑ": 3.1, "effective_density_of_conduction_states_at_300_K_per_cm3": 1.4e+20, "conduction_bottom_at": "Γ", "distance_to_the_next_conduction_band_eV": 0.41, "hole_mass_mₑ": 1.5, "hole_masses_by_direction_mₑ": {"in the ab plane": 2.0, "along c": 1.0}, "hole_density_of_states_mass_mₑ": 2.4, "effective_density_of_valence_states_at_300_K_per_cm3": 9.5e+19, "valence_top_at": "near k = (0.34, 0.32, 0.35)", "distance_to_the_next_valence_band_eV": 0.57}, "ground_state": {"method": "r²SCAN", "program": "dft", "energy_above_hull_meV_per_atom": 24, "magnetic_order": "none"}, "notes_on_the_results": {"notes": ["With spin–orbit coupling the conduction bottom is at a point near k = (0.33, 0.33, 0.29), so the electrons' masses may differ from these."]}, "run_times": {"this_property": ["r²SCAN single point with band energies, 2 runs (18 atoms, 48 k-points): 6 s (bands at 1 k-point) and 17 s (bands at 40 k-points) on 4 vCPUs (Intel Xeon).", "r²SCAN single point with band energies, 4 runs (18 atoms, 48 k-points): from 7 s (bands at 104 k-points) to 33 s (bands at 320 k-points) on 16 vCPUs (Intel Xeon), summing to 89 s.", "BoltzTraP2, band interpolation and Boltzmann transport (18 atoms, 4 bands, 362 irreducible k-points): 6 s on 4 vCPUs (Intel Xeon).", "Together these used 26 vCPU-minutes."]}}